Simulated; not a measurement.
{"material": "amorphous SiO₂/largely crystalline HfO₂ with an oxide layer of 50% Bi and 50% Ge", "family": "dipole layers between amorphous silica and largely crystalline hafnia", "design": {"dopant": "Ge", "codopant": "Bi", "share": 50}, "added_cations_1e14_per_cm2": {"Bi": 3.63, "Ge": 3.63}, "method": "Learned potentials made this structure. NEP89 quenched the two films, and PET-MAD relaxed them, and then, with every mass set to 25 u, melted the middle of the stack at 5000 K, held it at 3200 K for 4.5 ps, cooled it to 1400 K in 9 ps and then to 100 K, and relaxed it. r²SCAN at 500 eV (PAW, Γ point, dipole correction) then relaxed it for up to 12 steps, towards 0.12 eV/Å. Atoms tagged 0 stayed where the potentials put them, and those tagged 2 moved as one body. The undoped stacks' and crystalline oxides' values were calculated beforehand in the DFT code, with the same PAW files. A threshold shift is the vacuum step of a blank, which is the same stack with a layer of HfO₂, less this stack's.", "check_against_measurements": "This method missed its check: for six elements, differences between mean shifts were 0.32 V off, where 0.25 was allowed and predicting no change gives 0.44. That supports a large change's direction, and not its size. The other quantities are unchecked. No measured shift was compared for Bi. No measured shift was compared for Ge.", "limits": "There is no silicon channel, gate metal or fixed charge, and the layer was put at the interface by hand. The potentials have no explicit long-range electrostatics. PET-MAD's energies favour large dipoles more than r²SCAN's do, so it probably exaggerates differences between layers. The slab's free faces can set its gap. The melt's height is fixed by an assumed volume for each oxide, which the added thickness mostly repeats.", "note": "This is one small glass. Its step scatters from glass to glass by 0.6 to 1.2 V, depending on the layer, so only the mean of many is a prediction. A state's shares are as the DFT code divides it among the atoms, and another division would give other shares.", "zero_of_the_shifts": "The blank only adds HfO₂ to HfO₂, which should shift nothing, yet its vacuum step lies 0.26 ± 0.05 V from that of the stack with no layer, for an unknown cause. So the zero of these shifts is unsure by about that much, and those from the blank were mostly more negative than the measured ones.", "threshold_shift_of_all_cells_V": {"mean": -0.493, "standard_error": 0.067, "cells": 128, "mean_from_the_stack_with_no_layer": -0.228}, "r2SCAN": {"vacuum_step_hafnia_less_silica_eV": -1.64, "slab_gap_eV": 3.522, "highest_filled_state_shares": {"Si": 0.02, "O": 0.85, "Hf": 0.02, "Ge": 0.01, "Bi": 0.11}, "lowest_empty_state_shares": {"Si": 0.0, "O": 0.39, "Hf": 0.61, "Ge": 0.0, "Bi": 0.0}, "threshold_shift_V": 0.1, "largest_force_left_eV_per_angstrom": 0.08, "dopants": {"Bi": {"effective_coordination_number": 3.14, "oxygen_bond_angstrom": 2.146, "share_of_its_oxygens_on_Si": 0.08, "share_of_its_oxygens_on_Hf": 0.77}, "Ge": {"effective_coordination_number": 4.2, "oxygen_bond_angstrom": 1.761, "share_of_its_oxygens_on_Si": 0.2, "share_of_its_oxygens_on_Hf": 0.67}}, "Si_O_Si_bridges": 45, "oxygens_on_one_Si": 6, "O_O_bonds": 0}, "structure_from_the_learned_potentials": {"cell_angstrom": [10.5, 10.5, 30.0], "elements": "Si O Si O O O O Si Si Si O Si Si O O O O O Si O O O Si Si O O Si O O Si Si O Si O O O O O Si O O Si O O O O O Si Si O O O O Si Si O O O O O O Si Si O O O O Si O Si O O O Hf Hf O Hf Hf O Hf Hf O O O O O O O O O Hf Hf Hf O O O O O O O Hf Hf Hf Hf O O O O Hf O O O Hf O O Hf O O O O O Hf O O O O O Hf O O O O Hf O Hf Hf Hf Hf O O O O O Hf Ge O O Bi Ge O O Ge Bi O O Bi Bi O O O O Ge O O O O", "tags": "1111100100001101100111010101011000010011100001010010110000011100101110112221112112112111112221111212111212121111121222121121221211121111121112211111111111111111111111", "positions_angstrom": [[6.38, 6.868, 9.871], [7.263, 8.697, 20.573], [1.744, 4.35, 10.771], [3.269, 1.352, 12.299], [7.121, 0.37, 9.888], [4.228, 0.771, 6.218], [3.615, 0.023, 8.573], [10.006, 6.059, 10.316], [8.544, 1.323, 6.334], [1.654, 8.799, 6.838], [7.317, 7.693, 6.315], [6.32, 3.353, 6.37], [7.615, 4.438, 11.138], [7.085, 3.205, 10.24], [10.498, 6.438, 8.759], [6.728, 5.794, 11.023], [9.069, 4.735, 10.464], [3.289, 8.769, 6.669], [4.272, 9.977, 7.188], [6.716, 8.364, 10.324], [0.796, 0.547, 12.423], [9.921, 6.539, 13.744], [1.027, 1.058, 6.049], [5.765, 3.065, 9.347], [3.034, 5.487, 8.235], [4.621, 2.202, 10.095], [7.544, 6.204, 6.958], [9.269, 7.177, 11.225], [8.376, 9.32, 8.198], [4.668, 1.352, 11.482], [6.331, 3.115, 13.505], [3.107, 3.1, 7.344], [0.102, 6.146, 7.18], [7.594, 2.522, 5.785], [7.888, 10.376, 5.918], [6.95, 9.946, 12.462], [9.104, 5.886, 6.651], [1.35, 9.315, 8.38], [1.801, 1.525, 11.669], [9.569, 0.063, 10.406], [0.873, 5.659, 11.101], [2.081, 4.222, 7.879], [1.308, 1.248, 7.655], [0.946, 4.78, 6.872], [2.177, 1.953, 5.271], [1.469, 3.114, 11.774], [8.712, 1.345, 7.978], [6.448, 9.824, 10.953], [7.343, 9.203, 6.918], [6.665, 4.953, 6.378], [4.705, 8.084, 13.502], [1.139, 9.95, 5.791], [4.894, 10.3, 11.067], [4.016, 5.52, 9.505], [8.544, 0.18, 9.102], [5.803, 9.532, 7.31], [6.145, 2.661, 7.848], [0.892, 7.412, 6.53], [7.179, 6.339, 8.537], [7.483, 3.983, 12.688], [1.422, 3.766, 9.289], [9.783, 0.034, 12.062], [2.012, 0.276, 8.766], [4.918, 3.121, 5.533], [3.265, 4.944, 10.838], [10.025, 1.533, 5.689], [1.799, 0.968, 10.165], [9.05, 7.588, 12.834], [5.199, 4.538, 9.13], [3.613, 2.255, 6.044], [4.745, 6.941, 9.688], [9.762, 9.076, 12.757], [2.101, 9.639, 22.88], [9.107, 7.968, 24.01], [0.368, 5.531, 22.402], [0.734, 5.818, 20.29], [9.124, 2.564, 21.854], [6.258, 9.087, 14.145], [9.116, 4.542, 22.907], [8.152, 9.456, 17.232], [5.924, 7.274, 20.142], [7.358, 6.723, 24.138], [6.592, 8.331, 16.184], [7.774, 0.796, 21.406], [5.605, 1.576, 23.584], [5.223, 8.534, 18.593], [8.354, 7.66, 18.127], [5.896, 6.158, 18.058], [8.907, 1.142, 12.86], [3.984, 1.556, 17.545], [3.848, 0.24, 23.417], [7.349, 0.24, 23.429], [5.604, 7.976, 24.004], [3.89, 7.273, 16.321], [3.908, 3.784, 21.285], [9.408, 5.297, 18.682], [3.29, 9.542, 20.065], [3.86, 9.162, 24.72], [0.152, 8.52, 20.117], [9.108, 1.572, 23.6], [4.57, 10.488, 18.757], [0.285, 3.885, 19.344], [2.023, 7.948, 16.301], [3.868, 5.534, 22.4], [3.918, 6.542, 20.457], [2.106, 1.576, 23.582], [10.412, 9.094, 17.295], [2.096, 7.069, 22.203], [7.664, 5.154, 17.8], [3.777, 1.297, 21.708], [4.908, 10.495, 14.963], [2.227, 9.491, 14.894], [2.25, 2.694, 21.787], [5.618, 4.548, 22.897], [8.908, 0.052, 18.942], [0.347, 0.238, 23.427], [5.598, 7.068, 22.198], [3.857, 6.721, 24.141], [8.063, 10.195, 15.29], [0.353, 9.158, 24.729], [7.071, 2.271, 14.672], [7.438, 1.671, 19.209], [7.347, 9.161, 24.729], [0.577, 3.454, 17.481], [2.117, 4.546, 22.899], [0.358, 6.717, 24.147], [7.302, 3.322, 21.415], [7.372, 5.532, 22.4], [9.273, 2.6, 19.739], [5.529, 1.594, 19.924], [2.084, 2.855, 19.668], [5.606, 9.641, 22.868], [3.222, 0.605, 15.73], [0.066, 0.797, 21.531], [10.291, 7.14, 18.532], [8.983, 9.551, 20.755], [5.468, 2.626, 21.823], [2.104, 7.971, 24.009], [5.176, 3.975, 14.19], [7.136, 5.778, 20.395], [0.376, 3.53, 21.501], [9.11, 7.065, 22.202], [9.101, 9.635, 22.883], [2.326, 7.835, 20.272], [9.994, 5.661, 15.263], [0.299, 6.654, 16.521], [9.606, 2.023, 15.583], [3.119, 4.48, 14.6], [5.345, 7.551, 17.118], [2.108, 6.884, 14.552], [3.28, 4.454, 16.683], [8.466, 1.26, 14.552], [3.916, 3.52, 18.377], [8.435, 5.275, 16.001], [0.534, 4.277, 14.93], [2.703, 8.303, 13.152], [0.956, 0.109, 18.394], [2.992, 9.77, 17.377], [1.237, 1.054, 16.599], [5.743, 2.033, 12.437], [7.608, 7.661, 13.493], [0.71, 2.684, 15.898], [6.618, 0.193, 17.994], [7.093, 3.308, 18.131], [1.873, 7.44, 18.373], [2.324, 2.404, 14.978]]}, "structure_after_r2SCAN": {"cell_angstrom": [10.5, 10.5, 30.0], "elements": "Si O Si O O O O Si Si Si O Si Si O O O O O Si O O O Si Si O O Si O O Si Si O Si O O O O O Si O O Si O O O O O Si Si O O O O Si Si O O O O O O Si Si O O O O Si O Si O O O Hf Hf O Hf Hf O Hf Hf O O O O O O O O O Hf Hf Hf O O O O O O O Hf Hf Hf Hf O O O O Hf O O O Hf O O Hf O O O O O Hf O O O O O Hf O O O O Hf O Hf Hf Hf Hf O O O O O Hf Ge O O Bi Ge O O Ge Bi O O Bi Bi O O O O Ge O O O O", "tags": "1111100100001101100111010101011000010011100001010010110000011100101110112221112112112111112221111212111212121111121222121121221211121111121112211111111111111111111111", "positions_angstrom": [[6.401, 6.852, 9.88], [7.808, 8.671, 20.244], [1.778, 4.337, 10.765], [3.354, 1.351, 12.295], [7.126, 0.388, 9.861], [4.228, 0.771, 6.218], [3.615, 0.023, 8.573], [10.071, 6.055, 10.291], [8.544, 1.323, 6.334], [1.654, 8.799, 6.838], [7.317, 7.693, 6.315], [6.32, 3.353, 6.37], [7.705, 4.439, 11.109], [7.143, 3.22, 10.215], [10.498, 6.438, 8.759], [6.789, 5.782, 11.026], [9.144, 4.734, 10.426], [3.289, 8.769, 6.669], [4.272, 9.977, 7.188], [6.729, 8.36, 10.285], [0.898, 0.535, 12.392], [10.229, 6.603, 13.572], [1.027, 1.058, 6.049], [5.809, 3.074, 9.348], [3.034, 5.487, 8.235], [4.7, 2.196, 10.124], [7.544, 6.204, 6.958], [9.351, 7.218, 11.124], [8.376, 9.32, 8.198], [4.778, 1.382, 11.526], [6.564, 3.137, 13.515], [3.107, 3.1, 7.344], [0.102, 6.146, 7.18], [7.594, 2.522, 5.785], [7.888, 10.376, 5.918], [7.225, 9.93, 12.357], [9.104, 5.886, 6.651], [1.35, 9.315, 8.38], [1.888, 1.536, 11.66], [9.63, 0.067, 10.338], [0.934, 5.663, 11.083], [2.081, 4.222, 7.879], [1.308, 1.248, 7.655], [0.946, 4.78, 6.872], [2.177, 1.953, 5.271], [1.529, 3.112, 11.778], [8.712, 1.345, 7.978], [6.53, 9.814, 10.931], [7.343, 9.203, 6.918], [6.665, 4.953, 6.378], [4.997, 8.081, 13.155], [1.139, 9.95, 5.791], [5.001, 10.313, 11.169], [4.035, 5.506, 9.492], [8.544, 0.18, 9.102], [5.803, 9.532, 7.31], [6.145, 2.661, 7.848], [0.892, 7.412, 6.53], [7.179, 6.339, 8.537], [7.693, 3.96, 12.648], [1.431, 3.762, 9.288], [9.883, 0.05, 11.979], [2.012, 0.276, 8.766], [4.918, 3.121, 5.533], [3.308, 4.904, 10.825], [10.025, 1.533, 5.689], [1.858, 1.006, 10.15], [9.252, 7.599, 12.732], [5.226, 4.538, 9.118], [3.613, 2.255, 6.044], [4.76, 6.921, 9.719], [9.911, 9.096, 12.668], [2.638, 9.585, 22.505], [9.644, 7.913, 23.636], [0.905, 5.477, 22.027], [1.265, 5.762, 19.945], [9.646, 2.515, 21.486], [6.496, 9.011, 13.974], [9.653, 4.487, 22.533], [8.594, 9.374, 16.953], [6.458, 7.27, 19.792], [7.894, 6.668, 23.763], [7.002, 8.301, 15.96], [8.284, 0.765, 21.045], [6.142, 1.521, 23.21], [5.642, 8.52, 18.302], [8.833, 7.562, 17.849], [6.303, 6.13, 17.768], [9.04, 1.223, 12.712], [4.373, 1.556, 17.218], [4.385, 0.186, 23.042], [7.886, 0.185, 23.054], [6.141, 7.922, 23.629], [4.316, 7.331, 15.945], [4.453, 3.74, 20.911], [9.922, 5.221, 18.381], [3.767, 9.552, 19.729], [4.396, 9.108, 24.346], [0.69, 8.482, 19.793], [9.644, 1.517, 23.226], [5.03, 10.51, 18.422], [0.796, 3.824, 19.002], [2.404, 7.969, 15.976], [4.405, 5.48, 22.026], [4.448, 6.508, 20.106], [2.643, 1.521, 23.208], [10.933, 8.997, 16.985], [2.633, 7.014, 21.829], [8.116, 5.158, 17.606], [4.317, 1.254, 21.346], [5.271, 10.474, 14.755], [2.602, 9.515, 14.558], [2.795, 2.656, 21.416], [6.155, 4.494, 22.523], [9.405, 0.01, 18.567], [0.884, 0.183, 23.053], [6.135, 7.013, 21.823], [4.394, 6.666, 23.766], [8.499, 10.201, 15.105], [0.89, 9.103, 24.354], [7.301, 2.244, 14.643], [7.936, 1.638, 18.855], [7.884, 9.106, 24.354], [1.1, 3.412, 17.16], [2.654, 4.491, 22.524], [0.895, 6.662, 23.772], [7.835, 3.292, 21.042], [7.909, 5.478, 22.025], [9.797, 2.524, 19.382], [6.03, 1.569, 19.569], [2.628, 2.833, 19.322], [6.143, 9.586, 22.494], [3.569, 0.636, 15.406], [0.57, 0.7, 21.147], [10.799, 7.061, 18.23], [9.542, 9.535, 20.391], [6.003, 2.58, 21.461], [2.64, 7.917, 23.634], [5.524, 4.084, 14.255], [7.663, 5.74, 19.996], [0.907, 3.459, 21.155], [9.647, 7.01, 21.828], [9.638, 9.581, 22.508], [2.864, 7.809, 19.911], [10.358, 5.632, 15.016], [0.754, 6.573, 16.243], [9.891, 2.181, 15.366], [3.451, 4.588, 14.392], [5.724, 7.511, 16.844], [2.451, 6.92, 14.227], [3.597, 4.587, 16.47], [8.74, 1.313, 14.43], [4.405, 3.544, 18.022], [8.826, 5.268, 15.785], [0.885, 4.267, 14.611], [3.003, 8.342, 12.806], [1.419, 0.097, 18.038], [3.371, 9.784, 17.052], [1.52, 0.971, 16.178], [5.82, 2.103, 12.487], [7.826, 7.57, 13.404], [1.078, 2.674, 15.575], [7.073, 0.14, 17.693], [7.551, 3.293, 17.853], [2.377, 7.399, 18.04], [2.722, 2.471, 14.741]]}, "run_times": ["melt and quench of 2 cells with the learned potential PET-MAD, 64 runs (166 atoms): 2,166 to 7,622 s each on 4 vCPUs (AMD EPYC, Intel Xeon).", "r²SCAN relaxation, 128 runs (166 atoms): 136 to 1,329 s each on 16 vCPUs (AMD EPYC, Intel Xeon).", "HSE06 single point, 4 runs (166 atoms): 404 to 640 s each on 16 vCPUs (AMD EPYC, Intel Xeon)."]}